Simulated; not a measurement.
{"formula": "MnPdO4", "space_group": "P2_1/c", "property": "magnetic ground state among collinear orders", "method": {"name": "r²SCAN+U (U = 1.7 eV on Mn)", "program": "dft", "known_error": "On oxides and halides with a U in our tests, it told rightly whether a magnet has a net moment or is an antiferromagnet in 158 of 184, missed measured ordered moments by 0.3 μB on average, and gave an order to 10 of 11 that really have none. Its competing phases and elements may have used any of our builds. Put on one zero, their energies agreed within 0.13 meV per atom in nine of ten, but about one magnetic run in fifty ended in another state."}, "notes": ["The moments are spins alone, and a site's is that within a sphere whose radius is about 0.4 of its atom's shortest bond.", "In our tests on oxides, the gap in r²SCAN with a U missed measured ones by 0.5 eV on average, and was about as often too wide as too narrow."], "caution": "Some of these results are doubtful; see the notes after them.", "structure": {"cell": {"a": 5.435, "b": 4.368, "c": 5.418, "beta": 113.27}, "sites": [["Mn", "2a", 0, 0, 0], ["Pd", "2d", 0.5, 0, 0.5], ["O", "4e", 0.1565, 0.2294, 0.3219], ["O", "4e", 0.3194, 0.7216, 0.6586]], "relaxed_in": "r²SCAN+U (U = 1.7 eV on Mn)", "starting_structure": "a calculated one, made by putting other elements into a structure from the Materials Project or the Crystallography Open Database and relaxing it with the learned potential PET-OMat"}, "values": {"magnetic_order": "antiferromagnetic", "kind_of_order_is_decided_in_this_method": true, "net_moment_μB_per_formula_unit": 0.0, "site_moments_μB": {"Mn": [2.57, -2.57], "Pd": [0.03, -0.03, 0.0]}, "list_of_orders": [{"order": "the ground state's order (spins opposed in half of the Mn–Mn pairs at 3.48 Å, all at 4.37 Å and all at 5.43 Å)", "energy_meV_per_magnetic_atom": -8.2}, {"order": "spins opposed in half of the Mn–Mn pairs at 3.48 Å, all at 4.37 Å and half at 5.43 Å", "energy_meV_per_magnetic_atom": -3.5}, {"order": "spins opposed in all of the Mn–Mn pairs at 3.48 Å, none at 4.37 Å and none at 5.43 Å", "energy_meV_per_magnetic_atom": -3.2}, {"order": "parallel spins", "energy_meV_per_magnetic_atom": 0}]}, "ground_state": {"method": "r²SCAN+U", "program": "dft", "energy_above_hull_meV_per_atom": 22}, "notes_on_the_results": {"notes": ["By their coarse meshes of k-points, the list's energies can be several meV off.", "Spins are opposed in half of the Mn–Mn pairs at 3.48 Å and in all at 4.37 Å. The spins form alternating (1 1 −1) layers, 3.1 Å apart.", "This is the lowest state found from 16 collinear starts. The list's distances and energies, per Mn, are from rougher runs with fewer k-points, on the structure relaxed from parallel spins. With the two compared states relaxed and with the full k-points, this state lies 9.0 meV per Mn below parallel spins. The list leaves out further states, from +0.2 up.", "The electrons with a U may settle in several states, and this is the lowest that a search found in this cell."]}}